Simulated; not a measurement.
{"formula": "Ba3Rh2H12", "space_group": "P-3m1", "property": "band gap", "method": {"name": "HSE06, without phonons or spin–orbit coupling, but for the values that name the coupling", "program": "dft", "known_error": "In our tests on 13 compounds of Ru, Rh or Os without moments, to which it gave under 2.3 eV, HSE06's gap was always wider than the measured one, by 0.35 eV on average."}, "notes": ["If this gap lies between the filled and the empty d levels of Rh, excitations within that shell can absorb light far below it.", "HSE06's band edges were sought on its k-mesh, at points where the ground state's bands lie at or near their edges, and where its own levels pointed to a narrower gap. So a place that symmetry doesn't fix is usually taken from those bands, and is only rough.", "Coordinates of k are in the reciprocal axes of the conventional cell."], "structure": {"cell": {"a": 5.466, "c": 8.887}, "sites": [["Ba", "1a", 0, 0, 0], ["Ba", "2d", "1/3", "2/3", 0.3598], ["Rh", "2d", "1/3", "2/3", 0.7593], ["H", "6i", 0.1872, 0.8128, 0.6528], ["H", "6i", 0.4723, 0.5277, 0.8703]], "relaxed_in": "r²SCAN", "starting_structure": "a guess, made by putting other elements into another crystal's structure, and relaxing or resizing it with learned potentials"}, "values": {"band_gap_eV": 4.05, "gap_type": "indirect", "valence_top_at": "L", "conduction_bottom_at": "M", "least_direct_gap_eV": 4.31, "least_direct_gap_at": "near k = (0, 0.33, 0.33)", "band_gap_with_spin_orbit_eV": 4.04}, "ground_state": {"method": "r²SCAN", "program": "dft", "energy_above_hull_meV_per_atom": 0, "band_gap_eV": 3.27, "magnetic_order": "none"}, "notes_on_the_results": {"notes": ["The gap with spin–orbit coupling is HSE06's, less the 0.01 eV that the coupling takes from the gap in r²SCAN on this structure."]}, "run_times": {"this_property": ["HSE06 single point with band energies (17 atoms, 36 k-points, bands at 3 k-points): 26 s on 16 vCPUs (Intel Xeon).", "r²SCAN+SOC single point with band energies (17 atoms, 75 k-points, with a search for the band edges over many further k-points): 12 s on 16 vCPUs (AMD EPYC).", "Together these used 10 vCPU-minutes.", "Of these, the runs added for a study of the band edges with spin–orbit coupling (methods run: r²SCAN+SOC) used 3.2 vCPU-minutes.", "A calculation may also rest on runs that weren't added for it."]}}